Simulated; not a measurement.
{"material": "amorphous SiO₂/largely crystalline HfO₂ with an oxide layer of 75% Nb and 25% Dy", "family": "dipole layers between amorphous silica and largely crystalline hafnia", "design": {"dopant": "Dy", "codopant": "Nb", "share": 75}, "added_cations_1e14_per_cm2": {"Dy": 1.81, "Nb": 5.44}, "method": "Learned potentials made this structure. NEP89 quenched the two films, and PET-MAD relaxed them, and then, with every mass set to 25 u, melted the middle of the stack at 5000 K, held it at 3200 K for 4.5 ps, cooled it to 1400 K in 9 ps and then to 100 K, and relaxed it. r²SCAN in our DFT code at 500 eV (PAW, Γ point, dipole correction) then relaxed it for up to 12 steps, towards 0.12 eV/Å. Atoms tagged 0 stayed where the potentials put them, and those tagged 2 moved as one body. The undoped stacks' and crystalline oxides' values were calculated beforehand in our DFT code, with the same PAW files. A threshold shift is the vacuum step of a blank, which is the same stack with a layer of HfO₂, less this stack's. The learned potential is poor for open 4f shells, so it melted Y in place of Dy, and only the DFT relaxation tells the two apart. There Dy is trivalent, with its 4f electrons held in the core, so their levels are left out of the gap.", "check_against_measurements": "This method missed its check: for six elements, differences between mean shifts were 0.32 V off, where 0.25 was allowed and predicting no change gives 0.44. That supports a large change's direction, and not its size. The other quantities are unchecked. Measured with Dy alone, in other stacks: about −0.25 V from a 1 nm cap, of which an unknown share reached the interface (Van Elshocht et al., Journal of Vacuum Science and Technology B 27, 209, 2009). No measured shift was compared for Nb.", "limits": "There is no silicon channel, gate metal or fixed charge, and the layer was put at the interface by hand. The potentials have no explicit long-range electrostatics. PET-MAD's energies favour large dipoles more than r²SCAN's do, so it probably exaggerates differences between layers. The slab's free faces can set its gap. The melt's height is fixed by an assumed volume for each oxide, which the added thickness mostly repeats.", "note": "This is one small glass. Its step scatters from glass to glass by 0.6 to 1.2 V, depending on the layer, so only the mean of many is a prediction. A state's shares are as our DFT code divides it among the atoms, and another division would give other shares.", "caution": "Some of these results are doubtful; see the notes after them.", "zero_of_the_shifts": "The blank only adds HfO₂ to HfO₂, which should shift nothing, yet its vacuum step lies 0.26 ± 0.05 V from that of the stack with no layer, for an unknown cause. So the zero of these shifts is unsure by about that much, and those from the blank were mostly more negative than the measured ones. This layer's mean shift is negative from the blank and positive from the stack with no layer, so the calculation doesn't show which way it moves a threshold.", "threshold_shift_of_all_cells_V": {"mean": -0.151, "standard_error": 0.07, "cells": 128, "mean_from_the_stack_with_no_layer": 0.113}, "r2SCAN": {"vacuum_step_hafnia_less_silica_eV": -1.877, "slab_gap_eV": 3.385, "highest_filled_state_shares": {"O": 0.96, "Si": 0.01, "Hf": 0.01, "Nb": 0.03, "Dy": 0.0}, "lowest_empty_state_shares": {"O": 0.32, "Si": 0.01, "Hf": 0.05, "Nb": 0.62, "Dy": 0.0}, "threshold_shift_V": 0.377, "largest_force_left_eV_per_angstrom": 0.091, "dopants": {"Dy": {"effective_coordination_number": 5.14, "oxygen_bond_angstrom": 2.289, "share_of_its_oxygens_on_Si": 0.2, "share_of_its_oxygens_on_Hf": 0.4}, "Nb": {"effective_coordination_number": 4.97, "oxygen_bond_angstrom": 1.941, "share_of_its_oxygens_on_Si": 0.22, "share_of_its_oxygens_on_Hf": 0.35}}, "Si_O_Si_bridges": 45, "oxygens_on_one_Si": 6, "O_O_bonds": 0}, "structure_from_the_learned_potentials": {"cell_angstrom": [10.5, 10.5, 30.0], "elements": "O Si O O O O Si O O O Si O O O Si O O Si O Si O Si O O O Si O Si Si O Si Si O O O O Si O O O O O Si O O O O O Si Si Si Si O O O O O O O O Si O O Si Si Si O O Si O Si O O Hf O Hf Hf Hf Hf O Hf O Hf Hf O O Hf O Hf O Hf O Hf O O Hf O O O Hf O Hf O O O O O O O O O O Hf O O O O O O O O O O O Hf Hf Hf O Hf O O Hf O O O O Hf O Hf O Hf O O O O O Nb Nb O Nb O O O Nb O O O O O Dy O O Nb O O O Dy Nb O O", "tags": "01010000100110100100010101110100001000111101111011010101101111101001001111221122122112121211222211111221222112212122211112221221111212111222212111111111111111111111111111", "positions_angstrom": [[2.121, 7.28, 5.471], [6.628, 8.996, 10.174], [10.264, 1.556, 8.206], [7.077, 1.807, 15.527], [2.691, 8.242, 7.96], [8.355, 8.876, 7.025], [4.831, 10.38, 6.354], [0.05, 10.174, 6.245], [10.275, 3.442, 12.064], [6.27, 8.581, 8.593], [0.687, 0.964, 6.982], [3.286, 9.828, 12.408], [1.426, 2.744, 10.182], [10.127, 7.461, 5.842], [2.287, 9.032, 13.361], [0.096, 8.623, 8.258], [5.405, 4.219, 6.621], [4.739, 5.364, 10.383], [1.073, 3.748, 7.811], [0.381, 2.865, 8.965], [3.674, 9.359, 5.776], [9.065, 3.7, 10.98], [3.021, 3.514, 5.948], [8.357, 5.125, 11.19], [0.8, 4.905, 5.487], [4.072, 2.95, 12.204], [4.292, 8.131, 17.072], [8.18, 2.079, 14.334], [0.868, 6.426, 6.054], [4.227, 3.881, 10.849], [1.425, 3.586, 6.235], [3.498, 0.993, 8.577], [4.831, 1.484, 5.88], [4.603, 10.494, 7.947], [7.533, 10.326, 10.542], [6.742, 6.724, 6.863], [9.913, 8.779, 6.795], [4.023, 2.496, 8.179], [3.264, 0.582, 10.093], [1.586, 5.164, 11.593], [9.527, 0.1, 12.191], [7.597, 6.372, 13.299], [6.857, 8.356, 7.107], [3.598, 6.486, 10.676], [1.894, 7.66, 12.572], [9.676, 3.799, 9.493], [5.881, 5.683, 11.451], [1.055, 6.288, 7.673], [2.111, 6.658, 11.302], [7.336, 6.282, 11.706], [1.317, 7.613, 8.563], [9.984, 10.382, 13.754], [0.813, 2.128, 5.832], [9.428, 9.179, 14.609], [2.126, 0.716, 7.725], [4.764, 1.498, 11.899], [7.456, 1.279, 13.083], [6.137, 9.443, 6.111], [8.234, 2.306, 10.947], [1.252, 7.343, 10.127], [4.182, 0.086, 11.334], [1.151, 10.217, 13.756], [2.449, 2.818, 12.491], [5.452, 5.758, 7.234], [8.164, 0.84, 11.652], [3.242, 7.932, 6.443], [4.287, 6.706, 6.627], [5.225, 9.448, 10.853], [4.372, 2.923, 6.636], [5.309, 5.519, 8.841], [1.328, 3.564, 11.603], [7.362, 7.717, 10.907], [2.588, 9.568, 18.97], [7.899, 5.708, 19.091], [2.529, 3.317, 22.508], [4.28, 4.732, 22.994], [4.219, 5.664, 19.057], [9.449, 3.124, 20.454], [4.279, 9.979, 23.007], [6.034, 5.844, 22.714], [6.06, 8.262, 20.408], [9.528, 3.314, 22.512], [0.779, 4.729, 22.994], [2.587, 8.25, 20.463], [6.08, 4.24, 18.78], [2.529, 0.592, 22.711], [9.53, 8.402, 20.402], [4.278, 8.605, 24.479], [0.965, 0.272, 19.006], [7.775, 3.356, 24.467], [4.192, 0.437, 19.143], [3.906, 1.011, 14.44], [9.53, 2.063, 24.096], [2.528, 8.565, 22.524], [4.276, 3.36, 24.465], [0.78, 9.977, 23.007], [7.683, 9.704, 20.792], [9.64, 4.5, 19.023], [2.521, 1.638, 18.773], [0.806, 5.749, 19.261], [7.936, 4.819, 17.142], [7.781, 4.729, 22.997], [0.779, 6.163, 24.525], [4.385, 7.12, 20.572], [4.28, 0.92, 24.524], [6.026, 3.319, 22.51], [6.027, 8.567, 22.524], [7.842, 1.886, 20.465], [7.714, 4.477, 20.805], [0.78, 0.919, 24.526], [0.782, 3.358, 24.465], [6.799, 7.032, 15.874], [2.53, 7.31, 24.103], [5.915, 1.595, 18.781], [7.785, 6.163, 24.528], [9.529, 0.586, 22.716], [6.031, 0.592, 22.714], [0.725, 7.168, 20.678], [5.874, 9.58, 18.819], [8.196, 2.084, 17.842], [0.846, 9.673, 20.864], [9.531, 5.842, 22.71], [9.528, 8.563, 22.523], [4.279, 6.164, 24.523], [5.983, 2.962, 20.413], [7.778, 9.977, 23.009], [6.03, 2.067, 24.095], [1.301, 7.149, 16.675], [2.449, 3.024, 20.332], [0.537, 1.94, 20.217], [0.812, 4.449, 20.908], [2.53, 2.068, 24.093], [6.169, 6.907, 18.654], [2.528, 5.844, 22.709], [9.581, 7.064, 18.687], [8.412, 3.691, 14.333], [7.652, 0.348, 18.939], [7.78, 0.918, 24.529], [9.531, 7.31, 24.103], [0.78, 8.605, 24.479], [6.031, 7.312, 24.105], [4.329, 4.419, 20.753], [7.775, 8.604, 24.481], [7.873, 9.259, 17.403], [9.655, 1.337, 14.508], [2.846, 8.644, 14.82], [6.839, 3.256, 17.133], [6.221, 8.357, 16.926], [9.338, 6.384, 15.562], [5.184, 0.89, 15.661], [3.948, 0.394, 16.978], [9.563, 9.99, 19.091], [3.355, 5.901, 14.635], [4.119, 4.257, 15.321], [2.638, 3.221, 15.609], [5.955, 9.667, 15.547], [4.219, 1.896, 20.629], [4.663, 3.632, 13.54], [4.304, 9.678, 20.871], [2.074, 1.058, 15.736], [3.972, 5.508, 16.993], [0.726, 10.434, 17.024], [7.892, 5.517, 14.993], [2.545, 6.849, 18.966], [5.004, 2.723, 16.577], [2.439, 4.412, 18.932], [9.871, 8.418, 16.559], [3.019, 7.123, 16.091], [6.179, 4.491, 15.551], [7.838, 7.176, 20.579]]}, "structure_after_r2SCAN": {"cell_angstrom": [10.5, 10.5, 30.0], "elements": "O Si O O O O Si O O O Si O O O Si O O Si O Si O Si O O O Si O Si Si O Si Si O O O O Si O O O O O Si O O O O O Si Si Si Si O O O O O O O O Si O O Si Si Si O O Si O Si O O Hf O Hf Hf Hf Hf O Hf O Hf Hf O O Hf O Hf O Hf O Hf O O Hf O O O Hf O Hf O O O O O O O O O O Hf O O O O O O O O O O O Hf Hf Hf O Hf O O Hf O O O O Hf O Hf O Hf O O O O O Nb Nb O Nb O O O Nb O O O O O Dy O O Nb O O O Dy Nb O O", "tags": "01010000100110100100010101110100001000111101111011010101101111101001001111221122122112121211222211111221222112212122211112221221111212111222212111111111111111111111111111", "positions_angstrom": [[2.121, 7.28, 5.471], [6.644, 8.924, 10.168], [10.264, 1.556, 8.206], [7.107, 1.608, 15.483], [2.691, 8.242, 7.96], [8.355, 8.876, 7.025], [4.831, 10.38, 6.354], [0.05, 10.174, 6.245], [10.271, 3.359, 12.061], [6.27, 8.581, 8.593], [0.687, 0.964, 6.982], [3.282, 9.705, 12.333], [1.43, 2.7, 10.167], [10.127, 7.461, 5.842], [2.312, 8.913, 13.311], [0.096, 8.623, 8.258], [5.405, 4.219, 6.621], [4.722, 5.317, 10.363], [1.073, 3.748, 7.811], [0.381, 2.865, 8.965], [3.674, 9.359, 5.776], [9.06, 3.624, 10.979], [3.021, 3.514, 5.948], [8.299, 5.018, 11.177], [0.8, 4.905, 5.487], [4.08, 2.872, 12.138], [4.323, 7.95, 16.984], [8.214, 1.904, 14.3], [0.868, 6.426, 6.054], [4.229, 3.818, 10.799], [1.425, 3.586, 6.235], [3.498, 0.993, 8.577], [4.831, 1.484, 5.88], [4.603, 10.494, 7.947], [7.577, 10.231, 10.503], [6.742, 6.724, 6.863], [9.913, 8.779, 6.795], [4.023, 2.496, 8.179], [3.252, 0.529, 10.076], [1.557, 5.091, 11.572], [9.585, 0.002, 12.122], [7.595, 6.245, 13.283], [6.857, 8.356, 7.107], [3.563, 6.416, 10.646], [1.871, 7.546, 12.563], [9.683, 3.79, 9.505], [5.833, 5.642, 11.462], [1.055, 6.288, 7.673], [2.082, 6.578, 11.272], [7.308, 6.196, 11.694], [1.317, 7.613, 8.563], [10.015, 10.232, 13.678], [0.813, 2.128, 5.832], [9.47, 8.998, 14.492], [2.126, 0.716, 7.725], [4.778, 1.421, 11.846], [7.498, 1.133, 13.034], [6.137, 9.443, 6.111], [8.268, 2.21, 10.913], [1.234, 7.309, 10.12], [4.183, 0.009, 11.294], [1.182, 10.099, 13.701], [2.463, 2.742, 12.457], [5.452, 5.758, 7.234], [8.216, 0.739, 11.599], [3.242, 7.932, 6.443], [4.287, 6.706, 6.627], [5.255, 9.392, 10.851], [4.372, 2.923, 6.636], [5.309, 5.519, 8.841], [1.324, 3.493, 11.596], [7.356, 7.629, 10.895], [2.628, 9.376, 18.854], [7.937, 5.524, 18.984], [2.562, 3.09, 22.384], [4.313, 4.504, 22.869], [4.256, 5.468, 18.96], [9.473, 2.922, 20.322], [4.312, 9.752, 22.883], [6.067, 5.616, 22.589], [6.093, 8.063, 20.288], [9.561, 3.087, 22.388], [0.812, 4.502, 22.869], [2.621, 8.05, 20.338], [6.098, 4.058, 18.688], [2.562, 0.364, 22.587], [9.562, 8.199, 20.277], [4.311, 8.378, 24.355], [1.005, 0.074, 18.885], [7.808, 3.129, 24.342], [4.225, 0.242, 19.02], [3.933, 0.832, 14.325], [9.563, 1.836, 23.971], [2.562, 8.338, 22.399], [4.309, 3.132, 24.34], [0.813, 9.75, 22.883], [7.711, 9.502, 20.66], [9.676, 4.322, 18.913], [2.556, 1.444, 18.674], [0.842, 5.56, 19.137], [7.947, 4.634, 17.059], [7.814, 4.502, 22.873], [0.812, 5.936, 24.4], [4.423, 6.914, 20.459], [4.313, 0.693, 24.4], [6.059, 3.092, 22.385], [6.06, 8.34, 22.4], [7.865, 1.677, 20.361], [7.748, 4.268, 20.685], [0.813, 0.692, 24.401], [0.815, 3.131, 24.34], [6.822, 6.85, 15.812], [2.563, 7.083, 23.979], [5.959, 1.42, 18.624], [7.818, 5.936, 24.403], [9.562, 0.359, 22.592], [6.064, 0.365, 22.589], [0.756, 6.961, 20.558], [5.908, 9.398, 18.696], [8.261, 1.938, 17.776], [0.886, 9.461, 20.736], [9.564, 5.614, 22.585], [9.56, 8.336, 22.398], [4.312, 5.937, 24.399], [6.02, 2.754, 20.297], [7.811, 9.75, 22.885], [6.063, 1.84, 23.97], [1.31, 6.965, 16.583], [2.483, 2.828, 20.212], [0.554, 1.744, 20.072], [0.846, 4.237, 20.781], [2.563, 1.841, 23.969], [6.212, 6.731, 18.552], [2.561, 5.616, 22.584], [9.609, 6.887, 18.574], [8.439, 3.511, 14.311], [7.699, 0.149, 18.816], [7.813, 0.691, 24.405], [9.564, 7.082, 23.979], [0.813, 8.378, 24.355], [6.064, 7.085, 23.98], [4.349, 4.207, 20.645], [7.808, 8.376, 24.356], [7.916, 9.088, 17.295], [9.681, 1.158, 14.477], [2.876, 8.521, 14.768], [6.856, 3.054, 17.051], [6.243, 8.194, 16.839], [9.368, 6.207, 15.503], [5.185, 0.716, 15.563], [3.931, 0.226, 16.862], [9.6, 9.805, 18.987], [3.342, 5.742, 14.564], [4.134, 4.096, 15.255], [2.668, 3.033, 15.517], [5.971, 9.502, 15.466], [4.268, 1.686, 20.504], [4.699, 3.518, 13.474], [4.344, 9.469, 20.746], [2.082, 0.885, 15.605], [3.99, 5.336, 16.902], [0.755, 10.241, 16.918], [7.918, 5.349, 14.943], [2.583, 6.658, 18.849], [5.019, 2.542, 16.488], [2.478, 4.214, 18.815], [9.904, 8.247, 16.459], [3.03, 6.962, 16.007], [6.189, 4.31, 15.497], [7.874, 6.976, 20.481]]}, "notes_on_the_results": {"known_limit": "Where our DFT code holds a lanthanide's 4f shell in the core, it uses pslibrary's PAW files with an added f projector. That projector was set by agreement with VASP, so a repeat in VASP isn't wholly independent. "}, "run_times": ["melt and quench of 2 cells with the learned potential PET-MAD, 64 runs (170 atoms): 2,602 to 6,623 s each on 4 vCPUs (AMD EPYC, Intel Xeon).", "r²SCAN relaxation in our DFT code, 128 runs (170 atoms): 112 to 731 s each on 16 vCPUs (AMD EPYC, Intel Xeon).", "HSE06 single point in our DFT code, 4 runs (170 atoms): 587 to 910 s each on 16 vCPUs (AMD EPYC, Intel Xeon)."]}